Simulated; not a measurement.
{"formula": "InTi2(PO4)3", "space_group": "R-3c", "property": "orbital make-up of the electronic states", "method": {"name": "r²SCAN+U (U = 1.4 eV on Ti), with Löwdin's projections of the states", "program": "our DFT code", "known_error": "In our tests on eleven compounds of Cr to Ni, VASP's U, which acts on other orbitals than our DFT code's, gave the d states 1 to 9 points more of the valence edge, in one made the lowest empty state another band's, and moved the d states' centre up by up to 0.4 eV and the anion's p down by up to 0.6 in the five where those were compared, while another choice of orbitals often changes a share by 10 to 60% of itself."}, "notes": ["Our DFT code projects the states on free atoms' orbitals, made orthogonal by Löwdin's method, and our own script averages over energy, so counts and shares are approximate.", "A shell's centre is the mean energy of the middle 80% of its filled states, over all its element's atoms, and its marks are the means around their 10% and 90% points. Its count includes its share of the bonds, so a formally empty shell has one too.", "What a shell has below the lowest energy that is counted, as in the 2s bands of N, O and F, is left out, so its count can be short.", "Energies are from the valence-band top, and states are counted down to −12 eV, or −17 for In 5s. A shell may have gaps between its marks, so its centre is a mean and needn't be a level. Weight in a distant band can pull a mark far out, and the centre too.", "The U lowers the filled states of the shell that it acts on and raises the empty ones, so these figures depend on its size.", "The shares of the highest filled and the lowest empty state are means over any states that are degenerate with them. Those within 0.3 eV can differ, since a flatter band nearby can outweigh that state.", "The rest of the states lies in shells that aren't named, such as most elements' outer s, or in no orbital, as between the atoms. Most metals' empty p shells aren't projected on, so their neighbours' counts and shares take in part of that weight.", "These states are calculated without spin–orbit coupling, which would split In 5p.", "The remaining notes are on the crystal's structure and ground state.", "In our tests on oxides, the gap in r²SCAN with a U missed measured ones by 0.5 eV on average, and was about as often too wide as too narrow."], "values": {"filled_shells": {"In 5s": {"electrons_per_atom": 1.9, "centre_eV": -0.91, "lower_mark_eV": -4.8, "upper_mark_eV": 0.0}, "In 5p": {"electrons_per_atom": 0.4, "centre_eV": -4.1, "lower_mark_eV": -7.3, "upper_mark_eV": -2.1}, "Ti 3d": {"electrons_per_atom": 1.9, "centre_eV": -5.0, "lower_mark_eV": -8.2, "upper_mark_eV": -2.2}, "P 3p": {"electrons_per_atom": 1.0, "centre_eV": -6.29, "lower_mark_eV": -7.3, "upper_mark_eV": -3.5}, "O 2p": {"electrons_per_atom": 5.0, "centre_eV": -3.97, "lower_mark_eV": -7.5, "upper_mark_eV": -1.6}}, "shares_within_0.3_eV_of_the_valence_band_top_percent": {"In 5s": 68, "O 2p": 25, "Ti 3d": 4, "the rest": 3}, "shares_within_0.3_eV_of_the_conduction_band_bottom_percent": {"Ti 3d": 82, "O 2p": 11, "P 3p": 2, "In 5p": 1, "the rest": 3}, "shares_of_the_highest_filled_state_percent": {"In 5s": 66, "O 2p": 29, "Ti 3d": 2, "the rest": 3}, "shares_of_the_lowest_empty_state_percent": {"Ti 3d": 84, "O 2p": 8, "P 3p": 4, "In 5p": 2, "the rest": 4}}, "structure": {"cell": {"a": 8.379, "c": 23.479}, "sites": [["In", "6b", 0, 0, 0], ["Ti", "12c", 0, 0, 0.151], ["P", "18e", 0.2818, 0, 0.25], ["O", "36f", 0.0304, 0.1985, 0.8999], ["O", "36f", 0.0585, 0.2103, 0.1986]], "relaxed_in": "r²SCAN+U (U = 1.4 eV on Ti)", "starting_structure": "a guess, made by putting other elements into another crystal's structure, and relaxing or resizing it with learned potentials"}, "ground_state": {"method": "r²SCAN+U", "program": "our DFT code", "energy_above_hull_meV_per_atom": 14, "magnetic_order": "none"}, "run_times": {"this_property": ["Our DFT code, r²SCAN+U single point with density of states (36 atoms, 4×4×4 k-mesh, 8×8×8 k-mesh for the density of states): 47 s on 16 vCPUs (AMD EPYC)."]}}